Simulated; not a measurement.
{"formula": "BaCu6As4", "space_group": "I4/mmm", "property": "plasma frequency and Fermi velocity", "method": {"name": "r²SCAN", "program": "The DFT code and BoltzTraP2 26.3.1", "known_error": "In our tests on 28 metals, its plasma frequencies missed the measured ones by 13% in the median and were mostly too high, most of all in the magnets Fe and FeSn, at 1.7 and 2.6 times the measured."}, "notes": ["BoltzTraP2 interpolated the bands from 684 irreducible k-points. The sums over the Fermi surface are at 300 K, without spin–orbit coupling. The plasma frequency is Drude's, unscreened. All electrons are taken to have one mean free path λ, which isn't calculated. Correlations that make electrons heavier are left out."], "structure": {"cell": {"a": 4.055, "c": 23.917}, "sites": [["Ba", "2a", 0, 0, 0], ["Cu", "4d", 0, 0.5, 0.25], ["Cu", "8g", 0, 0.5, 0.1322], ["As", "4e", 0, 0, 0.1925], ["As", "4e", 0, 0, 0.4219]], "relaxed_in": "r²SCAN", "starting_structure": "a calculated one from the Alexandria database"}, "values": {"plasma_frequency_eV": 4.32, "rms_fermi_velocity_1e5_m_per_s": 5.47, "resistivity_times_mean_free_path_1e-16_ohm_m2": 14.9, "lowest_plasma_frequency_eV": 2.58, "highest_plasma_frequency_eV": 4.97, "resistivity_times_mean_free_path_along_best_axis_1e-16_ohm_m2": 11.4, "resistivity_times_mean_free_path_along_worst_axis_1e-16_ohm_m2": 38.6}, "ground_state": {"method": "r²SCAN", "program": "dft", "energy_above_hull_meV_per_atom": 42, "magnetic_order": "none"}, "notes_on_the_results": {"notes": ["The plasma frequency is 4.97 eV in the ab plane and 2.58 along c, with a root mean square of 4.32. On their own k-mesh, these sums have 0.43 states per eV and atom at the Fermi level.", "The resistivity times λ is 11.4 × 10⁻¹⁶ Ω m² in the ab plane and 38.6 along c, with a harmonic mean of 14.9."]}, "run_times": {"this_property": ["r²SCAN single point with band energies (11 atoms, 256 k-points, bands at 51 k-points): 25 s on 4 vCPUs (AMD EPYC).", "r²SCAN single point with band energies, 6 runs (11 atoms, 256 k-points): from 14 s (bands at 106 k-points) to 48 s (bands at 684 k-points) on 16 vCPUs (AMD EPYC), summing to 2.6 min.", "BoltzTraP2, band interpolation and Boltzmann transport, 4 runs (11 atoms, 6 bands): from 6 s (273 irreducible k-points) to 16 s (684 irreducible k-points) on 4 vCPUs (Intel Xeon), summing to 36 s.", "Together these used 45 vCPU-minutes."]}}